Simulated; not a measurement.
{"formula": "Ba3Ga4O9", "space_group": "P-1", "property": "large polarons", "method": {"name": "r²SCAN, by Fröhlich's model and Feynman's solution of it, from the band masses, the Born charges and the vibrations at Γ", "program": "dft", "known_error": "In our tests on six simple semiconductors and halides, the electrons' coupling lay within 20% of the value that follows from measurements in five (listed by Devreese, arXiv:cond-mat/0004497) and was half of it in CuCl (whose measured phonon we took from memory), and holes, edges of d or f bands and compounds of Pb, Bi or Po weren't tested."}, "notes": ["Masses are in electron masses, at the polar phonons' energy from each band edge, and α is the Fröhlich coupling. The model leaves out short-range forces, which can trap a carrier whatever its α.", "Here k is in the reciprocal vectors of the cell that is given.", "The remaining notes are on the crystal's structure and ground state.", "The gap in r²SCAN is typically 20 to 30% too narrow, by our tests."], "values": {"electron_frohlich_coupling": 2.43, "electron_polaron_binding_meV": 112, "electron_polaron_mass_m_e": 0.64, "hole_frohlich_coupling": 11.4, "hole_polaron_binding_meV": null, "hole_polaron_mass_m_e": null, "mean_longitudinal_polar_phonon_meV": 45}, "structure": {"cell": {"a": 7.036, "b": 8.292, "c": 9.959, "alpha": 85.29, "beta": 73.96, "gamma": 73.74}, "sites": [["Ba", "2i", 0.053, 0.0558, 0.1884], ["Ba", "2i", 0.1789, 0.5629, 0.1584], ["Ba", "2i", 0.2962, 0.2181, 0.4654], ["Ga", "2i", 0.2592, 0.7321, 0.433], ["Ga", "2i", 0.3325, 0.5581, 0.7288], ["Ga", "2i", 0.407, 0.1803, 0.8032], ["Ga", "2i", 0.4356, 0.8171, 0.9127], ["O", "2i", 0.0348, 0.7996, 0.3651], ["O", "2i", 0.1925, 0.7173, 0.6246], ["O", "2i", 0.2211, 0.3786, 0.7754], ["O", "2i", 0.2638, 0.0286, 0.8887], ["O", "2i", 0.2846, 0.6718, 0.8927], ["O", "2i", 0.3048, 0.235, 0.1973], ["O", "2i", 0.3912, 0.5146, 0.361], ["O", "2i", 0.4122, 0.7927, 0.1027], ["O", "2i", 0.428, 0.8799, 0.3788]], "relaxed_in": "r²SCAN", "starting_structure": "a calculated one from the Materials Project"}, "ground_state": {"method": "r²SCAN", "program": "dft", "energy_above_hull_meV_per_atom": 0, "magnetic_order": "none"}, "notes_on_the_results": {"notes": ["ε∞ is 3.23 and ε₀ is 10.2, and 1/ε∞ − 1/ε₀, as a mean over directions, is 0.211. The longitudinal polar modes that screen most lie between 15 and 90 meV. One mean stands for them only roughly.", "Electrons, at Γ: the conductivity mass is 0.39, and α uses ⟨√m⟩² = 0.39. Summed over the polar modes, α is 2.43, and with a mean phonon of 45 meV the length √(ħ/2mω) is 14.8 Å. The polaron is bound by 112 meV, and its mass is 0.64.", "Holes, at a point near k = (0.5, 0.2, 0.63): the conductivity mass is 9.0, and α uses ⟨√m⟩² = 8.6. Summed over the polar modes, α is 11.40, and with a mean phonon of 45 meV the length √(ħ/2mω) is 3.1 Å. The polaron is bound by 751 meV, and its mass is 2500. With the band's anisotropy, the coupling adds to the polaron's mass, to first order, as α = 13.35 would in a round band. By direction and band, the masses run from about 4.0 to 26 or more, so one mass stands for them only roughly. The polaron's binding and mass count as no value, since so strongly coupled a carrier may well trap itself and hop, which a large polaron's model doesn't describe.", "Each band within 0.12 eV of an edge is calculated out to 0.4 Å⁻¹ from it, and interpolated smoothly between the calculated directions. The conductivity mass is from the carriers' mean squared speed in those bands, by Boltzmann's weights. Their kT is set to two fifths of the phonons' energy, so that a parabolic band's current would be carried at that energy.", "For the coupling and the range of masses, a band is taken as a parabola in each direction, which understates α and the polaron's mass where it flattens further out. Where it doesn't reach the phonons' energy, the parabola is fitted where it comes nearest to that, and is rough. In the coupling, a split-off band counts by its Boltzmann factor at 300 K, or is left out if it's over 0.04 eV away and flat in some direction. A polaron's mass is the conductivity mass times the factor that Feynman's whole solution gives for the ellipsoid that best fits its band."]}, "run_times": {"this_property": ["r²SCAN DFPT Γ-point phonons, permittivity and Born charges with their ground state (32 atoms, 18 k-points, further k-points of its own for the field's response): 2.7 min on 16 vCPUs (AMD EPYC).", "r²SCAN single point with band energies, 2 runs (32 atoms, 18 k-points): 61 s (bands at 189 k-points) and 2.0 min (bands at 392 k-points) on 16 vCPUs (AMD EPYC).", "Together these used 92 vCPU-minutes."]}}